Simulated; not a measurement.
{"formula": "Na2Th(PO4)2", "space_group": "C2/c", "property": "pair of antisites", "of": {"defect": "Na and Th on each other's sites", "charge": 0}, "method": {"name": "r²SCAN supercell, relaxed in a fixed cell", "program": "dft", "known_error": "It wasn't checked against measurement; in our tests larger cells changed it by up to 0.52 eV, and may change it by more where the two atoms aren't neighbours or leave their sites."}, "notes": ["Two nearby atoms of unlike elements, from among Na and Th, were exchanged in a supercell of 104 atoms that repeats every 9.3 Å, and all atoms were relaxed in the fixed cell.", "Only the neutral defect was calculated, though in a crystal with a gap a charged one may cost less.", "An element's sites are numbered in the order in which the structure lists them.", "The values leave out spin–orbit coupling.", "The remaining notes are on the crystal's structure and ground state.", "The gap in r²SCAN is typically 20 to 30% too narrow, by our tests.", "With spin–orbit coupling a gap in r²SCAN is usually too narrow, so it needn't be nearer the real one than the gap without."], "caution": "The crystal's structure or ground state is in some doubt; see the notes after the results.", "values": {"energy_to_exchange_two_nearby_atoms_eV": 1.3}, "structure": {"cell": {"a": 7.038, "b": 21.792, "c": 9.084, "beta": 111.24}, "sites": [["Na", "8f", 0.1072, 0.1891, 0.458], ["Na", "8f", 0.1262, 0.4372, 0.4954], ["Th", "4e", 0, 0.7029, 0.25], ["Th", "4e", 0, 0.9271, 0.25], ["P", "8f", 0.1798, 0.3106, 0.1495], ["P", "8f", 0.186, 0.0658, 0.1247], ["O", "8f", 0.0238, 0.3109, 0.4915], ["O", "8f", 0.035, 0.0809, 0.482], ["O", "8f", 0.1425, 0.1945, 0.9137], ["O", "8f", 0.1986, 0.2527, 0.2523], ["O", "8f", 0.2015, 0.0106, 0.233], ["O", "8f", 0.2088, 0.3687, 0.2491], ["O", "8f", 0.2219, 0.3785, 0.768], ["O", "8f", 0.2044, 0.4474, -0.0089]], "relaxed_in": "r²SCAN", "starting_structure": "a measured one from the Crystallography Open Database"}, "ground_state": {"method": "r²SCAN", "program": "dft", "energy_above_hull_meV_per_atom": 0, "magnetic_order": "none"}, "notes_on_the_results": {"notes": ["The cheapest pair is Na2–Th1 (4.12 Å), whose exchange takes 1.30 eV.", "The mean distance to the atoms that were nearest to each site goes from 2.47 to 2.45 Å with Th on Na2's site (4 O, which end at 2.25 to 2.67 Å) and from 2.38 to 2.44 Å with Na on Th1's site (6 O, which end at 2.35 to 2.57 Å). The distances that shorten by 0.4 Å or more, to under 3.6 Å, are 1 Na–Na from 3.53 to 3.01 Å, 1 O–Th from 3.03 to 2.53 Å, 1 O–Th from 3.18 to 2.55 Å, 1 O–Th from 3.18 to 2.74 Å, 1 Na–Na from 3.88 to 3.36 Å, 1 Na–O from 2.92 to 2.37 Å and 4 more, which may include new bonds.", "The crystal's gap in r²SCAN is 5.62 eV, and the swap leaves 6.0 electrons in it, about 0.3 eV above the valence band, and 10.0 empty states in it, about 5.1 eV above the valence band. Further empty levels lie down to about 0.3 eV under the conduction band, and further filled levels lie up to about 0.2 eV above the valence band.", "A learned potential (PET-OMat) gave DFT its first guesses. It also pushed the atoms around this pair to look for other minima, and the lowest that it reached in that way led DFT to the same energy as another starting structure. Also relaxed: Na1–Th1 (4.01 Å), 0.16 eV higher; Na1–Th1 (3.82 Å), 0.20 eV higher; Na2–Th2 (4.07 Å), 0.33 eV higher; Na1–Th1 (3.88 Å) from a pushed guess, 0.38 eV higher; Na2–Th2 (4.16 Å), 0.39 eV higher; Na1–Th1 (3.88 Å) from its first guess, 0.45 eV higher; Na2–Th2 (4.02 Å) from a pushed guess, 0.45 eV higher; Na2–Th2 (4.02 Å) from its first guess, 0.67 eV higher; Na1–Th2 (3.93 Å), 0.92 eV higher.", "The remaining notes are on the crystal's structure and ground state.", "The ground state's band edges weren't searched for again with spin–orbit coupling, so its gap with that may be too wide."]}, "run_times": {"this_property": ["The learned potential PET-OMat, relaxations of a supercell with an antisite pair (104 atoms, 8 defect positions): 5.8 min on 16 vCPUs (AMD EPYC).", "r²SCAN relaxation in a fixed cell, 12 runs (104 atoms, 6 k-points): from 54 s (7 steps) to 3.3 min (8 steps) on 16 vCPUs (Intel Xeon), summing to 19 min.", "r²SCAN single point, 25 runs: from 11 s (52 atoms, 24 k-points) to 1.9 min (104 atoms, 6 k-points, spin-polarised) on 16 vCPUs, summing to 21 min.", "r²SCAN single point (52 atoms, 12 k-points): 42 s on 4 vCPUs (Intel Xeon).", "Together these used 12 vCPU-hours.", "Its runs, timed or not, include those on the perfect crystal."]}}